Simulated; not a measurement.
{"formula": "YMg16Al12", "space_group": "R3m", "property": "relaxed structure and formation energy", "method": {"name": "r²SCAN", "program": "dft", "known_error": "On alloys and other crystals with few anions or none in our tests, it missed measured formation enthalpies by 0.05 eV per atom and volumes by 1.5% on average. Its competing phases and elements may have used any of our builds. Put on one zero, their energies agreed within 0.13 meV per atom in nine of ten, but about one magnetic run in fifty ended in another state."}, "notes": ["A learned potential took the relaxation's first steps, and DFT finished it. No distortion of lower symmetry was looked for, except any that an order of spins or orbitals brings, so the crystal may be unstable against one.", "The hull is built from a list of measured and predicted phases of these elements, in the same method. Most of those were relaxed by a learned potential and then loosely by DFT, which in a few left the potential's cell as it was.", "In our tests the cohesive energies of 22 transition metals missed by 0.4 eV per atom on average, and a compound carries its elements' errors in proportion.", "The states at the Fermi level are averaged over about 0.1 eV.", "A label such as Mg1 counts that element's sites, in the structure's order.", "The formation energy is relative to hcp Y (ferromagnetic in r²SCAN, unlike the real metal; the moments lower that metal by about 40 meV per Y atom), hcp Mg and fcc Al.", "The relaxed crystal is itself among the listed phases, one from the Materials Project."], "values": {"formation_energy_eV_per_atom": -0.067, "energy_above_hull_meV_per_atom": 12, "cohesive_energy_eV_per_atom": 2.64, "band_gap_eV": 0.0, "states_at_fermi_level_per_eV_per_atom": 0.29, "unenhanced_sommerfeld_coefficient_mJ_per_K2_per_mol_of_atoms": 0.67, "density_g_per_cm3": 2.3, "volume_Å3_per_atom": 19.93, "magnetic_order": "none", "dimensions_of_bonding": 3, "is_polar": true, "nearest_neighbours_Å": {"Al–Al": 2.66, "Mg–Al": 2.8, "Mg–Mg": 3.03, "Y–Mg": 3.08}, "neighbours": {"Y": "7 Mg (3 at 3.08, 1 at 3.34 and 3 at 3.54 Å) and 9 Al (6 at 3.20 and 3 at 3.24 Å)", "Mg1": "3 Mg at 3.13 Å, 12 Al (3 at 3.17, 3 at 3.19 and 6 at 3.20 Å) and 1 Y at 3.34 Å", "Mg2": "5 Al (1 at 2.85, 2 at 2.96 and 2 at 3.18 Å), 7 Mg (1 at 3.04, 4 at 3.15 and 2 at 3.24 Å) and 1 Y at 3.54 Å", "Mg3": "7 Mg at 3.03 to 3.53 Å and 6 Al (2 at 3.06 and 4 at 3.09 Å)", "Mg4": "5 Al (1 at 2.80, 2 at 3.00 and 2 at 3.16 Å), 1 Y at 3.08 Å and 7 Mg at 3.09 to 3.40 Å", "Mg5": "5 Al at 2.92 to 3.26 Å and 8 Mg at 3.03 to 3.53 Å", "Al1": "3 Al (1 at 2.66 and 2 at 2.75 Å), 8 Mg at 2.85 to 3.26 Å and 1 Y at 3.24 Å [distorted icosahedron]", "Al2": "3 Al (1 at 2.66 and 2 at 2.75 Å) and 8 Mg at 2.80 to 3.19 Å", "Al3": "3 Al (1 at 2.69, 1 at 2.75 and 1 at 2.77 Å), 7 Mg at 2.92 to 3.20 Å and 1 Y at 3.20 Å"}, "lowest_mixture_of_other_formulas": [{"formula": "Mg3Al2", "space_group": "P4_132", "share_of_atoms": 0.776, "formation_energy_eV_per_atom": -0.018, "structure_is_from": "OQMD"}, {"formula": "YAl3", "space_group": "P6_3/mmc", "share_of_atoms": 0.138, "formation_energy_eV_per_atom": -0.468, "structure_is_from": "the Materials Project"}, {"formula": "Mg", "share_of_atoms": 0.086}], "energy_above_that_mixture_meV_per_atom": 12}, "structure": {"cell": {"a": 14.997, "c": 8.901}, "sites": [["Y", "3a", 0, 0, 0.0013], ["Mg", "3a", 0, 0, 0.3761], ["Mg", "9b", 0.1336, 0.8664, 0.9242], ["Mg", "9b", 0.2193, 0.7807, 0.1573], ["Mg", "9b", 0.2233, 0.7767, 0.5392], ["Mg", "18c", 0.0059, 0.3066, 0.6788], ["Al", "9b", 0.0612, 0.9388, 0.6838], ["Al", "9b", 0.1209, 0.8791, 0.4413], ["Al", "18c", 0.1522, 0.4838, 0.8562]], "relaxed_in": "r²SCAN", "before_relaxation": {"source": "a calculated one from the Alexandria database", "space_group": "R3m", "cell": {"a": 15.07, "c": 8.977}, "sites": [["Y", "3a", 0, 0, 0], ["Mg", "3a", 0, 0, 0.3744], ["Mg", "9b", 0.1339, 0.8661, 0.9244], ["Mg", "9b", 0.2196, 0.7804, 0.1561], ["Mg", "9b", 0.2229, 0.7771, 0.5404], ["Mg", "18c", 0.0061, 0.3061, 0.6789], ["Al", "9b", 0.0612, 0.9388, 0.6841], ["Al", "9b", 0.1207, 0.8793, 0.4413], ["Al", "18c", 0.1523, 0.4836, 0.8559]]}}, "notes_on_the_results": {"notes": ["Another structure of this formula, one from the Materials Project in space group I-43m, lies 6 meV per atom below the crystal. That structure has a formation energy of −0.073 eV per atom and 19.8 Å³ per atom, and is listed with 29 atoms in its primitive cell. On its own mesh of k-points, that structure's gap is zero in r²SCAN.", "No moments survive from a start with parallel spins."]}, "run_times": {"relaxation_and_ground_state": ["The learned potential PET-MAD, first guess at the structure, which DFT may not use (29 atoms): 13 s on 4 vCPUs (Intel Xeon).", "r²SCAN single point, 2 runs (29 atoms): 33 s (4×4×4 k-mesh, light settings) and 46 s (3×3×3 k-mesh, spin-polarised) on 4 vCPUs (Intel Xeon).", "r²SCAN single point, 2 runs (29 atoms): 22 s (4×4×4 k-mesh, spin-polarised, light settings) and 25 s (175 k-points) on 16 vCPUs (Intel Xeon).", "r²SCAN relaxation (29 atoms, 80 k-points, 5 steps): 23 s on 16 vCPUs (Intel Xeon).", "r²SCAN single point with band energies (29 atoms, 5×5×5 k-mesh, bands at 66 k-points): 52 s on 16 vCPUs (Intel Xeon).", "Together these used 39 vCPU-minutes."]}}